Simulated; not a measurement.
{"formula": "Pt3AgB", "space_group": "Imm2", "property": "relaxed structure and formation energy", "method": {"name": "r²SCAN", "program": "our DFT code", "known_error": "On alloys and other crystals with few anions or none in our tests, it missed measured formation enthalpies by 0.05 eV per atom and volumes by 1.5% on average. Its competing phases and elements may have used any of our builds. Put on one zero, their energies agreed within 0.13 meV per atom in nine of ten, but about one magnetic run in fifty ended in another state."}, "notes": ["A learned potential took the relaxation's first steps, and DFT finished it. No distortion of lower symmetry was looked for, except any that an order of spins or orbitals brings, so the crystal may be unstable against one.", "The values with spin–orbit coupling rest on a further run, with no atom moved. All the others leave it out. In our tests on six compounds, our DFT code and VASP differed by 0.01 eV per atom on average in the coupling's effect on the formation energy.", "The hull is built from a list of measured and predicted phases of these elements, in the same method. Most of those were relaxed by a learned potential and then loosely by DFT, which in a few left the potential's cell as it was.", "In our tests the cohesive energies of 22 transition metals missed by 0.4 eV per atom on average, and a compound carries its elements' errors in proportion.", "The states at the Fermi level are averaged over about 0.1 eV.", "A label such as Pt1 counts that element's sites, in the structure's order.", "The formation energy is relative to fcc Pt, fcc Ag and α-rhombohedral B."], "structure": {"cell": {"a": 2.775, "b": 5.541, "c": 9.299}, "sites": [["Pt", "2a", 0, 0, 0], ["Pt", "4d", 0, 0.2555, 0.2709], ["Ag", "2a", 0, 0, 0.5342], ["B", "2b", 0, 0.5, 0.6797]], "relaxed_in": "r²SCAN", "before_relaxation": {"source": "a calculated one from the Alexandria database", "space_group": "Imm2", "cell": {"a": 2.806, "b": 5.581, "c": 9.367}, "sites": [["Pt", "2a", 0, 0, 0], ["Pt", "4d", 0, 0.2553, 0.2707], ["Ag", "2a", 0, 0, 0.5346], ["B", "2b", 0, 0.5, 0.6796]]}}, "values": {"formation_energy_eV_per_atom": -0.248, "energy_above_hull_meV_per_atom": 10, "cohesive_energy_eV_per_atom": 5.47, "band_gap_eV": 0.0, "states_at_fermi_level_per_eV_per_atom": 0.3, "unenhanced_sommerfeld_coefficient_mJ_per_K2_per_mol_of_atoms": 0.7, "density_g_per_cm3": 16.35, "volume_Å3_per_atom": 14.3, "magnetic_order": "none", "formation_energy_with_spin_orbit_eV_per_atom": -0.222, "band_gap_with_spin_orbit_eV": 0.0, "states_at_fermi_level_with_spin_orbit_per_eV_per_atom": 0.33, "dimensions_of_bonding": 3, "is_polar": true, "nearest_neighbours_Å": {"Pt–B": 2.16, "Ag–Ag": 2.78}, "neighbours": {"Pt1": "2 B at 2.17 Å (79° apart), 8 Pt (2 at 2.78, 4 at 2.88 and 2 at 2.89 Å) and 4 Ag at 3.11 Å", "Pt2": "2 B at 2.16 Å (80° apart), 7 Pt at 2.71 to 2.89 Å and 3 Ag (1 at 2.83 and 2 at 2.93 Å)", "Ag": "2 Ag at 2.78 Å, 10 Pt (2 at 2.83, 4 at 2.93 and 4 at 3.11 Å) and 2 B at 3.08 Å [2 more B at 3.58 Å]", "B": "6 Pt (4 at 2.16 and 2 at 2.17 Å) and 2 Ag at 3.08 Å [BPt₆ trigonal prism]"}, "lowest_mixture_of_other_formulas": [{"formula": "Pt2B", "space_group": "Pnnm", "share_of_atoms": 0.6, "formation_energy_eV_per_atom": -0.285, "structure_is_by_analogy": true}, {"formula": "PtAg", "space_group": "R-3m", "share_of_atoms": 0.4, "formation_energy_eV_per_atom": -0.082, "structure_is_from": "the Materials Project"}], "energy_above_that_mixture_meV_per_atom": -44}, "notes_on_the_results": {"notes": ["The crystal lies 10 meV per atom above another structure of this formula, one from OQMD in space group C2/m. That structure has a formation energy of −0.258 eV per atom and 14.5 Å³ per atom, and is listed with 10 atoms in its primitive cell. On its own mesh of k-points, that structure's gap is zero in r²SCAN.", "No lower state came from starting with parallel spins."]}, "run_times": {"relaxation_and_ground_state": ["The learned potential PET-MAD, first guess at the structure, which DFT may not use (5 atoms): 18 s on 4 vCPUs (AMD EPYC).", "Our DFT code, r²SCAN single point, 5 runs (5 atoms): from 6 s (540 k-points, light settings) to 20 s (1,296 k-points) on 4 vCPUs, summing to 71 s.", "Our DFT code, r²SCAN relaxation (5 atoms, 540 k-points, 5 steps): 24 s on 4 vCPUs (Intel Xeon).", "Our DFT code, r²SCAN relaxation (5 atoms, 1,296 k-points, 4 steps): 14 s on 16 vCPUs (Intel Xeon).", "Our DFT code, r²SCAN single point with band energies (5 atoms, 768 k-points, bands at 485 k-points): 29 s on 4 vCPUs (Intel Xeon).", "Our DFT code, r²SCAN single point with density of states (5 atoms, 384 k-points, 3,072-point k-mesh for the density of states): 33 s on 4 vCPUs (Intel Xeon).", "Our DFT code, r²SCAN+SOC single point with density of states (5 atoms, 384 k-points, 3,072-point k-mesh for the density of states): 19 s on 16 vCPUs (AMD EPYC).", "Together these used 20 vCPU-minutes."]}}